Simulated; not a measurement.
{"title": "Dissociative adsorption, on bare rutile TiO₂(110): H₂ dissociates at a bond to H", "sort": "dissociative adsorption", "process": "Steps of this sort occur in chemical vapour and atomic layer deposition. These molecules and this surface are one of many combinations that were calculated for comparison, and need not be a working process.", "equation": "H₂ → H* + H*", "notation": "A star marks what is bound to the surface.", "surface": "bare rutile TiO₂(110)", "molecules": ["H₂, hydrogen"], "series": [{"series": "on several surfaces: H₂ dissociates at a bond to H", "what_changes": "the surface", "here": "bare rutile TiO₂(110)"}, {"series": "on bare rutile TiO₂(110): HY dissociates at a bond to H", "what_changes": "the molecule HY", "here": "H₂"}], "method": {"slab": "The slab was cut from the bulk crystal, with 3 trilayers, of which the lowest is held. Its back has split water, which stands in for the crystal below. The cell has r²SCAN+rVV10's own lattice constants. Binding on this face swings with the number of layers. On the bare slab, split water is bound about 0.1 eV (8%) more strongly than the mean for six and seven layers, and NH₃ within 2% of it. The slab's highest filled level lies in its lower half, about 0.3 eV inside the upper half's gap. For this record DFT relaxed all but the 54 held atoms of the slab's 126 (Ti₃₆H₁₂O₇₈), in a periodic cell of 10.97 by 10.97 Å at 72° (1.15 nm²) that is 25 Å high.", "dft": "Plane-wave PAW DFT in our DFT code, with a cutoff of 540 eV (around which the plane waves fade out), a 2×2 mesh of k-points shifted from Γ by 0.5 and 0.5 of a step, Gaussian smearing of 0.01 eV and a dipole correction. Each gas is one molecule in a box, at the same cutoff. Structures were converged on r²SCAN+rVV10's own forces, to 0.03 eV/Å unless a doubt says otherwise, by our optimiser, in which a learned potential only chooses the next point. Each energy is then a single point with a search for lower electronic states, magnetic ones included. The values in HSE06-D3(BJ), rev-vdW-DF2, RPBE and ωB97M-V are such single points on r²SCAN+rVV10's structures, and not those methods' own minima or saddles. RPBE has no dispersion term, so can put a state that dispersion binds, as it does a large adsorbed molecule, far too high.", "search": "Paths were searched with the potential PET-MAD (PET-MAD-S 1.6, learned from r²SCAN without spin), with D3(BJ) added. From 2 choices of reacting atoms it relaxed 190 poses with the bonds half made, tried to climb from 3 of them to saddles, and drove the bonds from 20 other starts, and found 23 paths, repeats included. The choices were of these sorts: with the molecule's H brought to an O atom bonded to two Ti, and its H to a Ti atom bonded to five O; with the molecule's H brought to an O atom bonded to three Ti, and its H to a Ti atom bonded to five O, across the bond between those. A second learned potential made 118 further searches for saddles and relaxed 200 poses of the adsorbed gas. 2 of the lowest paths were then tried in DFT. The record gives one that runs downhill from the gas if there is one, and otherwise the lowest, preferring those without side reactions. Each saddle has a negative curvature in DFT, and was followed down on both sides. A lower path, or another reaction altogether, may exist. Any barrier between the gas and the path's start wasn't searched for in DFT.", "zero_point_terms": "They are harmonic, from the vibrations of 11 atoms at and around the reacting bonds, with all the others held. Each is for r²SCAN+rVV10's own states, and needn't suit a method whose value is between others.", "warnings": "The optimiser's points go through the program's interface for dynamics, which can warn of a trajectory's energy whenever the search jumps to an unrelated structure. A real change of electronic state at a given structure shows against its single point, and is then listed as a doubt."}, "known_errors": ["This sort of step missed our check against measurements. Against 2 measured activation energies of water's and methanol's sticking on Si(001), with zero-point terms added, r²SCAN+rVV10 was off by 0.45 eV on average (123% of their mean size), and too low in each. On the same structures the error was 0.27 eV (74%) in HSE06-D3(BJ), 0.33 eV (92%) in rev-vdW-DF2, 0.15 eV (40%) in RPBE. An apparent activation energy of sticking is only a rough measure of the saddle's energy from the gas. No precursor was checked.", "In 97 random steps of this kind, searched with one potential, a second search with twice the tries found a path more than 0.1 eV lower, or one with no barrier, in 16, where barriers averaged 0.9 eV. Three slower ones hadn't ended, and neither search can find a mechanism that wasn't among its routes.", "On our structures, mostly of non-metals, VASP's single points repeated 133 of r²SCAN+rVV10's barriers to 0.008 eV on average (1% of their mean size), and 159 reaction energies to 0.012 eV (1%). A finer k-mesh moved such values by under 0.01 eV on average (under 1%), and by 0.17 eV at most.", "Energies are electronic ones, extrapolated to no smearing, with no zero-point, thermal or entropy terms and no spin–orbit coupling. They hold for this slab and coverage, and the slab's size wasn't varied for this case."], "doubts": ["Some of these results are doubtful; see the notes after them."], "reacting_bonds": {"site_and_mechanism": "with the molecule's H brought to an O atom bonded to two Ti, and its H to a Ti atom bonded to five O", "bonds_to_form": ["H128–O121", "H127–Ti100"], "bonds_to_break": ["H128–H127"]}, "outcome": "One saddle was found on the path.", "values": [{"quantity": "barrier", "definition": "The energy of the saddle less that of the path's start.", "eV": {"r²SCAN+rVV10": 0.8, "HSE06-D3(BJ)": 0.8, "rev-vdW-DF2": 0.83, "RPBE": 1.0, "ωB97M-V": 0.97}, "agreement": "The slab's 4 methods with dispersion span 0.17 eV, or 21% of r²SCAN+rVV10's value.", "zero_point_term_to_add_eV": {"r²SCAN+rVV10": -0.02}}, {"quantity": "saddle's energy from the gas", "definition": "The energy of the saddle less that of the reactants apart. It's negative where the saddle lies below the gas's level.", "eV": {"r²SCAN+rVV10": 0.61, "HSE06-D3(BJ)": 0.59, "rev-vdW-DF2": 0.68, "RPBE": 1.07, "ωB97M-V": 0.77}, "agreement": "The slab's 4 methods with dispersion agree on the sign, and span 0.18 eV, or 30% of r²SCAN+rVV10's value. RPBE, without dispersion, has the same sign as r²SCAN+rVV10.", "zero_point_term_to_add_eV": {"r²SCAN+rVV10": 0.09}}, {"quantity": "reverse barrier", "definition": "The energy of the saddle less that of the path's end.", "eV": {"r²SCAN+rVV10": 0.31, "HSE06-D3(BJ)": 0.48, "rev-vdW-DF2": 0.24, "RPBE": 0.33, "ωB97M-V": 0.75}, "agreement": "The slab's 4 methods with dispersion span 0.51 eV, or 165% of r²SCAN+rVV10's value.", "zero_point_term_to_add_eV": {"r²SCAN+rVV10": -0.09}}, {"quantity": "largest rise", "definition": "Each method's own largest rise from one state to a later one, between the reactants and the products, among the states that it calculated. In r²SCAN+rVV10 it's from the path's start to the saddle.", "eV": {"r²SCAN+rVV10": 0.8, "HSE06-D3(BJ)": 0.8, "rev-vdW-DF2": 0.83, "RPBE": 1.07, "ωB97M-V": 0.97}, "agreement": "The slab's 4 methods with dispersion span 0.17 eV, or 21% of r²SCAN+rVV10's value.", "zero_point_term_to_add_eV": {"r²SCAN+rVV10": -0.02}}, {"quantity": "adsorption energy", "definition": "The energy of the path's start less that of the reactants apart. It's negative where the gas binds, before it reacts. Only places near the reacting sites were searched.", "eV": {"r²SCAN+rVV10": -0.2, "HSE06-D3(BJ)": -0.21, "rev-vdW-DF2": -0.15, "RPBE": 0.07, "ωB97M-V": -0.2}, "agreement": "The slab's 4 methods with dispersion agree on the sign, and span 0.06 eV, or 30% of r²SCAN+rVV10's value. RPBE, without dispersion, has the opposite sign to r²SCAN+rVV10.", "zero_point_term_to_add_eV": {"r²SCAN+rVV10": 0.11}}, {"quantity": "reaction energy", "definition": "The energy of the path's end less that of the reactants apart. It's negative where the step releases energy. The product is the minimum in which this path ends, and may not be the lowest.", "eV": {"r²SCAN+rVV10": 0.29, "HSE06-D3(BJ)": 0.11, "rev-vdW-DF2": 0.44, "RPBE": 0.74, "ωB97M-V": 0.02}, "agreement": "The slab's 4 methods with dispersion agree on the sign, and span 0.42 eV, or 145% of r²SCAN+rVV10's value. RPBE, without dispersion, has the same sign as r²SCAN+rVV10.", "zero_point_term_to_add_eV": {"r²SCAN+rVV10": 0.18}}, {"quantity": "reaction energy to the lowest product found", "definition": "The same equation's energy, to the lowest product of a separate search over sites and conformers, which a learned potential proposed and DFT relaxed. No path to that product was calculated. This case's series take this value. Its route or site, before it relaxed: with the H moved from a cation to an O atom, which reduces the oxide. In it O121 is bonded to H128, Ti103 and Ti108; O126 is bonded to H127, Ti107 and Ti108; H127 is bonded to O126; H128 is bonded to O121. Its total moment in r²SCAN+rVV10 is 2.0 μB, unlike that of the path's end.", "eV": {"r²SCAN+rVV10": -0.45, "HSE06-D3(BJ)": -0.04, "rev-vdW-DF2": -0.42, "RPBE": -0.05}, "agreement": "The slab's 3 methods with dispersion agree on the sign, and span 0.41 eV, or 91% of r²SCAN+rVV10's value. RPBE, without dispersion, has the same sign as r²SCAN+rVV10."}], "rate_constants": {"about": "log₁₀ of rates in s⁻¹ over one saddle at one site, by harmonic transition-state theory. Each takes its method's energies, and r²SCAN+rVV10's quantum vibrations of the atoms that the zero-point terms cover, with those under 50 cm⁻¹ raised to that. The spread is that of the methods with dispersion. It isn't the whole error, since tunnelling, other paths, anharmonic motion and the other atoms' entropy are left out. None is given where a barrier is too low for the theory, or from a molecule that the method binds by under 3kT. They haven't been checked against measurements, and aren't rates of growth or etching.", "tables": [{"of": "From the gas over the saddle. It's for a free site and an ideal gas at 1 Torr, and holds while adsorbed molecules mostly desorb again. None is given where they would mostly fill the site.", "rates": [{"celsius": 100, "log10_per_second": {"r²SCAN+rVV10": -5.1, "HSE06-D3(BJ)": -4.8, "rev-vdW-DF2": -6.0, "RPBE": -11.3, "ωB97M-V": -7.2}, "spread_in_decades": 2.4}, {"celsius": 200, "log10_per_second": {"r²SCAN+rVV10": -3.3, "HSE06-D3(BJ)": -3.1, "rev-vdW-DF2": -4.0, "RPBE": -8.2, "ωB97M-V": -5.0}, "spread_in_decades": 1.9}, {"celsius": 300, "log10_per_second": {"r²SCAN+rVV10": -2.1, "HSE06-D3(BJ)": -2.0, "rev-vdW-DF2": -2.7, "RPBE": -6.2, "ωB97M-V": -3.5}, "spread_in_decades": 1.5}, {"celsius": 400, "log10_per_second": {"r²SCAN+rVV10": -1.3, "HSE06-D3(BJ)": -1.2, "rev-vdW-DF2": -1.8, "RPBE": -4.8, "ωB97M-V": -2.5}, "spread_in_decades": 1.3}]}, {"of": "From the path's start over the saddle. The molecule can desorb instead, so this doesn't rank gases by how readily they react.", "rates": [{"celsius": 100, "log10_per_second": {"r²SCAN+rVV10": null, "HSE06-D3(BJ)": 1.6, "rev-vdW-DF2": null, "RPBE": null, "ωB97M-V": null}}]}, {"of": "Backwards from the path's end over the saddle.", "rates": [{"celsius": 100, "log10_per_second": {"r²SCAN+rVV10": 9.4, "HSE06-D3(BJ)": 7.1, "rev-vdW-DF2": 10.3, "RPBE": 9.1, "ωB97M-V": 3.5}, "spread_in_decades": 6.8}, {"celsius": 200, "log10_per_second": {"r²SCAN+rVV10": 10.0, "HSE06-D3(BJ)": 8.2, "rev-vdW-DF2": 10.8, "RPBE": 9.8, "ωB97M-V": 5.3}, "spread_in_decades": 5.5}, {"celsius": 300, "log10_per_second": {"r²SCAN+rVV10": 10.4, "HSE06-D3(BJ)": 8.9, "rev-vdW-DF2": 11.0, "RPBE": 10.2, "ωB97M-V": 6.6}, "spread_in_decades": 4.4}, {"celsius": 400, "log10_per_second": {"r²SCAN+rVV10": 10.7, "HSE06-D3(BJ)": 9.4, "rev-vdW-DF2": 11.2, "RPBE": 10.5, "ωB97M-V": 7.4}, "spread_in_decades": 3.8}]}]}, "states": {"about": "All of these are r²SCAN+rVV10's, unless a key names another method. An atom's number is its place in the cell, and a bonded neighbour is any atom within about 1.3 times the sum of the covalent radii, which at a saddle can be a mere contact. Energies count from the surface before the step, with any arriving gas far away. An imaginary wavenumber is from DFT's curvature along a direction that the optimiser's model gave, so its size is a lower limit. Stiff vibrations are the harmonic ones above 1300 cm⁻¹, of the atoms around the reacting bonds alone. A slab's gap and edges are those of the whole thin slab at its k-points, surface states and underside included, so they aren't the material's own. Those points omit Γ, so they can overstate even the slab's gap, and serve only to compare states. Where a molecule has no bound empty level, its LUMO is a state of its box. The dipole is the whole cell's, and is positive where its positive end is on top.", "in_order": [{"state": "the surface before the step", "is": "a minimum", "bonded_neighbours_Å": {"Ti100": "O88 1.80, O112 1.94, O115 1.94, O111 1.94, O120 1.94", "O121": "Ti108 1.82, Ti103 1.82"}, "bader_charges_e": {"Ti100": 2.33, "O121": -1.04}, "gap_eV": {"r²SCAN+rVV10": 2.38, "HSE06-D3(BJ)": 3.51}, "band_edges_from_the_vacuum_eV": {"r²SCAN+rVV10": {"highest_filled": -7.6, "lowest_empty": -5.22}, "HSE06-D3(BJ)": {"highest_filled": -8.33, "lowest_empty": -4.82}}, "dipole_e_Å": -0.52}, {"state": "the arriving gas", "is": "a molecule of H₂", "lengths_Å": {"H128–H127": 0.74}, "stiff_vibrations_per_cm": [4432], "bonded_neighbours_Å": {"H127": "H128 0.74", "H128": "H127 0.74"}, "bader_charges_e": {"H127": 0.0, "H128": 0.0}, "homo_lumo_gap_eV": {"r²SCAN+rVV10": 10.91, "HSE06-D3(BJ)": 11.49}}, {"state": "the path's start", "is": "a minimum", "energy_eV": -0.2, "lengths_Å": {"H128–O121": 3.04, "H127–Ti100": 2.46, "H128–H127": 0.75}, "stiff_vibrations_per_cm": [4284], "bonded_neighbours_Å": {"Ti100": "O88 1.81, O112 1.94, O111 1.94, O115 1.94, O120 1.94", "O121": "Ti108 1.82, Ti103 1.82", "H127": "H128 0.75", "H128": "H127 0.75"}, "bader_charges_e": {"Ti100": 2.33, "O121": -1.05, "H127": 0.01, "H128": 0.0, "sum over the atoms from the gas": 0.02}, "gap_eV": {"r²SCAN+rVV10": 2.38, "HSE06-D3(BJ)": 3.51}, "dipole_e_Å": -0.44}, {"state": "the saddle", "is": "a saddle", "energy_eV": 0.61, "lengths_Å": {"H128–O121": 1.23, "H127–Ti100": 1.91, "H128–H127": 1.01}, "angles_deg": {"H127–H128–O121": 172, "H128–H127–Ti100": 104}, "imaginary_wavenumber_per_cm": 1000, "stiff_vibrations_per_cm": [1478, 1555], "bonded_neighbours_Å": {"Ti100": "H127 1.91, O112 1.93, O111 1.94, O88 1.94, O115 1.97, O120 1.98", "O121": "H128 1.23, Ti108 1.92, Ti103 1.93", "H127": "Ti100 1.91", "H128": "O121 1.23"}, "bader_charges_e": {"Ti100": 2.31, "O121": -1.13, "H127": -0.41, "H128": 0.44, "sum over the atoms from the gas": 0.04}, "gap_eV": {"r²SCAN+rVV10": 2.39, "HSE06-D3(BJ)": 3.53}, "dipole_e_Å": -0.53}, {"state": "the path's end", "is": "a minimum", "energy_eV": 0.29, "lengths_Å": {"H128–O121": 0.97, "H127–Ti100": 1.71, "H128–H127": 2.3}, "stiff_vibrations_per_cm": [1683, 3745], "bonded_neighbours_Å": {"Ti100": "H127 1.71, O112 1.94, O111 1.94, O115 1.96, O120 1.96, O88 2.22", "O121": "H128 0.97, Ti108 2.01, Ti103 2.01", "H127": "Ti100 1.71", "H128": "O121 0.97"}, "bader_charges_e": {"Ti100": 2.25, "O121": -1.23, "H127": -0.43, "H128": 0.61, "sum over the atoms from the gas": 0.18}, "gap_eV": {"r²SCAN+rVV10": 2.4, "HSE06-D3(BJ)": 3.5}, "dipole_e_Å": -0.47, "other_bonds_since_the_reactants": "O88–Ti100 lengthened by over a fifth"}]}, "structures": {"about": "Positions in Å of the reacting groups and the atoms that hold them, with the vacuum along +z. The slab is periodic in its plane, so two bonded atoms may be printed a cell apart. The minima and saddles are r²SCAN+rVV10's.", "the path's start": "O88 7.16 5.22 12.86; Ti100 7.16 5.22 14.67; Ti103 10.27 3.47 15.01; Ti108 7.88 1.73 15.01; O111 5.24 5.33 14.95; O112 7.64 7.08 14.95; O115 9.08 5.11 14.94; O120 6.68 3.36 14.94; O121 9.06 2.62 16.08; H127 6.93 5.54 17.09; H128 7.37 4.93 17.08", "the saddle": "O88 7.17 5.21 12.86; Ti100 7.20 5.17 14.80; Ti103 10.33 3.49 14.94; Ti108 7.85 1.68 14.94; O111 5.28 5.30 15.01; O112 7.65 7.04 15.01; O115 9.17 5.11 14.77; O120 6.65 3.27 14.77; O121 8.92 2.82 16.06; H127 7.63 4.57 16.57; H128 8.22 3.77 16.42", "the path's end": "O88 7.16 5.22 12.81; Ti100 7.16 5.22 15.03; Ti103 10.36 3.54 14.89; Ti108 7.79 1.66 14.89; O111 5.23 5.32 14.97; O112 7.65 7.09 14.97; O115 9.11 5.10 14.90; O120 6.68 3.32 14.91; O121 9.05 2.64 16.12; H127 7.29 5.04 16.73; H128 8.65 3.19 16.81"}, "notes_on_the_results": {"doubts": ["The program warned of the electronic state or energy of the lowest product (unconfirmed state).", "The program warned of the lowest product in rev-vdW-DF2 (unconfirmed state).", "The program warned of the lowest product in RPBE (unconfirmed state).", "The program warned of the lowest product in HSE06-D3(BJ) (excitonic instability, small band overlap, uneven filling)."]}, "run_times": ["search for the step's paths with the learned potential PET-MAD and D3(BJ) (128 atoms): 1,234 s on 16 vCPUs (AMD EPYC).", "first guesses at the step's saddles with the learned potential PET-MAD and D3(BJ) (128 atoms): 231 s on 16 vCPUs (Intel Xeon).", "searches for saddles and their ends with a learned potential, and not DFT, 3 runs (128 atoms): 4 to 61 s each on one shared H100.", "turning groups about their bonds, with no energies: 2 s on 4 vCPUs (Intel Xeon).", "relaxations with a learned potential, and not DFT, 2 runs (128 atoms): 30 to 40 s each on one shared H100.", "checks of the proposed structures with the learned potential PET-MAD and D3(BJ), 2 runs (128 atoms): 19 to 147 s each on 8 vCPUs (Intel Xeon).", "r²SCAN+rVV10 relaxation in our DFT code, with the learned potential PET-MAD choosing the steps, 9 runs (126 to 128 atoms): 88 to 1,532 s each on 16 vCPUs (AMD EPYC, Intel Xeon).", "r²SCAN+rVV10 single point in our DFT code, with a search for lower electronic states, 12 runs (126 to 128 atoms): 220 to 1,522 s each on 16 vCPUs (AMD EPYC, AMD EPYC 9755, Intel Xeon, Intel Xeon 6975P-C, Intel Xeon Platinum 8259CL).", "r²SCAN+rVV10 relaxation of a molecule in our DFT code, with the learned potential PET-MAD choosing the steps (2 atoms): 12 s on 8 vCPUs (AMD EPYC).", "r²SCAN+rVV10 single point of a molecule in our DFT code, with a search for lower electronic states (2 atoms): 14 s on 8 vCPUs (AMD EPYC).", "r²SCAN+rVV10 search for saddles and their ends in our DFT code, with the learned potential PET-MAD choosing the steps (128 atoms): 949 s on 16 vCPUs (Intel Xeon).", "search for the lowest product with the learned potential PET-MAD and D3(BJ) (128 atoms): 415 s on 16 vCPUs (AMD EPYC).", "relaxations with the learned potential PET-MAD and D3(BJ) (128 atoms): 89 s on 16 vCPUs (AMD EPYC).", "rev-vdW-DF2 single point in our DFT code, with a search for lower electronic states, 2 runs (126 to 128 atoms): 138 to 2,074 s each on 16 vCPUs (Intel Xeon).", "RPBE single point in our DFT code, with a search for lower electronic states, 2 runs (126 to 128 atoms): 111 to 1,044 s each on 16 vCPUs (Intel Xeon).", "HSE06-D3(BJ) single point in our DFT code, with a search for lower electronic states, 2 runs (126 to 128 atoms): 31 to 157 s each on one H100.", "rev-vdW-DF2 single point of a molecule in our DFT code, with a search for lower electronic states (2 atoms): 13 s on 8 vCPUs (AMD EPYC).", "RPBE single point of a molecule in our DFT code, with a search for lower electronic states (2 atoms): 9 s on 8 vCPUs (AMD EPYC).", "HSE06-D3(BJ) single point of a molecule in our DFT code, with a search for lower electronic states (2 atoms): 14 s on 8 vCPUs (AMD EPYC).", "ωB97M-V single point of a molecule in our DFT code, with a search for lower electronic states (2 atoms): 34 s on 8 vCPUs (AMD EPYC).", "ωB97M-V single point in our DFT code, with a search for lower electronic states (126 atoms): 69 s on one H100.", "rev-vdW-DF2 single points on 3 structures in our DFT code, with a search for lower electronic states (128 atoms): 418 s on 16 vCPUs (Intel Xeon).", "RPBE single points on 3 structures in our DFT code, with a search for lower electronic states (128 atoms): 650 s on 16 vCPUs (Intel Xeon).", "HSE06-D3(BJ) single points on 3 structures in our DFT code, with a search for lower electronic states (128 atoms): 93 s on one H100.", "ωB97M-V single points on 3 structures in our DFT code, with a search for lower electronic states (128 atoms): 231 s on one H100.", "r²SCAN+rVV10 force constants by finite differences in our DFT code, 4 runs (126 to 128 atoms): 862 to 1,804 s each on 16 vCPUs (AMD EPYC, Intel Xeon).", "r²SCAN+rVV10 force constants by finite differences in our DFT code (2 atoms): 28 s on 8 vCPUs (AMD EPYC)."]}